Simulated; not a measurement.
{"formula": "Rb2Cu2CrTe4", "space_group": "C2/m", "property": "Bader charges", "method": {"name": "r²SCAN+rVV10, with Bader's analysis of the density", "program": "our DFT code", "known_error": "In our tests on over 100 crystals, our DFT code's and VASP's mean charges of an element differed by 0.01 e in the median, and by about 0.3 e at most, in perchlorates, where our DFT code's match a calculation with all the electrons."}, "notes": ["Sites are numbered by element in the order of the structure's list, and are given only where an element's atoms differ by 0.05 e or more.", "A Bader charge is not an oxidation state: in a salt it's usually smaller, and in an alloy it also counts how the atoms share the space.", "Our own script averages the atoms' charges, and gives any maximum of the density on a bond between two like atoms of a non-metal or metalloid to those atoms.", "Electrons between the atoms, as in an electride, count as an atom's unless the density has a maximum there.", "The values leave out spin–orbit coupling.", "The remaining notes are on the crystal's structure and ground state.", "r²SCAN+rVV10 can give a metal moments that are too large, or that the real one lacks, and can choose the wrong order."], "caution": "The crystal's structure or ground state is in some doubt; see the notes after the results.", "values": {"mean_charges_e": {"Rb": 0.76, "Cu": 0.19, "Cr": 1.06, "Te": -0.74}, "charges_of_unlike_sites_e": {"Te1": -0.62, "Te2": -0.86}, "mean_basin_volumes_Å3": {"Rb": 27.8, "Cu": 14.9, "Cr": 12.5, "Te": 38.5}}, "structure": {"cell": {"a": 15.531, "b": 4.08, "c": 8.433, "beta": 109.3}, "sites": [["Rb", "4i", 0.1304, 0, 0.5604], ["Cu", "4i", 0.3053, 0, 0.0127], ["Cr", "2a", 0, 0, 0], ["Te", "4i", 0.1886, 0, 0.1744], ["Te", "4i", 0.4786, 0, 0.2068]], "relaxed_in": "r²SCAN+rVV10", "starting_structure": "a calculated one from the Alexandria database"}, "ground_state": {"method": "r²SCAN+rVV10", "program": "our DFT code", "energy_above_hull_meV_per_atom": 2, "magnetic_order": "antiferromagnetic", "kind_of_order_is_decided_in_this_method": false}, "notes_on_the_results": {"notes": ["The remaining notes are on the crystal's structure and ground state.", "The magnetic order is undecided, since the lowest states are too close to rank with confidence."]}, "run_times": {"this_property": ["Our DFT code, r²SCAN+rVV10 single point with Bader charges (18 atoms, 225 k-points, spin-polarised): 2.9 min on 16 vCPUs (Intel Xeon)."]}}